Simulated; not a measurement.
{"formula": "NdCrO3", "space_group": "Pnma", "property": "altermagnetism and spin splitting", "method": {"name": "r²SCAN+U (U = 1 eV on Cr)", "program": "our DFT code", "known_error": "Its classing of a given order agreed with a second analysis for all 137 antiferromagnets in our tests, and r²SCAN overstated the largest splitting by 40% in the one metal that we set against photoemission (Yang et al., arXiv:2405.12575)."}, "notes": ["In the calculated order, spins are opposed in all of the Cr–Cr pairs at 3.87 Å and in none at 5.43 Å. The real crystal's pattern can be another.", "A mean splitting is over a k-mesh with points where symmetry allows no splitting, which in our tests made it typically 5% too low, and can hide most of a small one.", "The class leaves out the moments of the 4f electrons that are held in the core, and so holds only while those have no order of their own.", "The remaining notes are on the crystal's structure and ground state.", "Nd is calculated as trivalent, with its 4f electrons held in the core, so their moment and levels are left out. Its PAW file is pslibrary's, regenerated with an added f projector that was set by agreement with VASP.", "In our tests on oxides, the gap in r²SCAN with a U missed measured ones by 0.5 eV on average, and was about as often too wide as too narrow.", "r²SCAN+U can choose the wrong magnetic order, or give one to a crystal that really has none."], "structure": {"cell": {"a": 5.517, "b": 7.714, "c": 5.428}, "sites": [["Nd", "4c", 0.0456, 0.25, 0.4895], ["Cr", "4a", 0, 0, 0], ["O", "4c", 0.4816, 0.25, 0.5805], ["O", "8d", 0.2113, 0.543, 0.7105]], "relaxed_in": "r²SCAN+U (U = 1 eV on Cr)", "starting_structure": "a measured one from the Crystallography Open Database"}, "values": {"is_altermagnet_without_4f_moments": true, "largest_spin_moment_within_a_sphere_without_4f_moments_μB": 2.38, "wave_type": "d", "mean_splitting_in_the_top_1_eV_of_filled_states_eV": 0.017, "mean_splitting_in_the_bottom_1_eV_of_empty_states_eV": 0.01, "largest_splitting_in_those_filled_states_eV": 0.093, "is_clearly_below_other_sorts_of_order": true, "best_other_order_less_best_altermagnet_meV_per_magnetic_atom": 7.2}, "ground_state": {"method": "r²SCAN+U", "program": "our DFT code", "energy_above_hull_meV_per_atom": 0, "magnetic_order_without_4f_moments": "antiferromagnetic"}, "notes_on_the_results": {"notes": ["It is an altermagnet, of d-wave type. No translation or inversion takes one spin's atoms to the other's, but a twofold screw rotation does. So the two spins' bands are split, with a sign that changes across two surfaces through Γ. Of the orders that were searched, the best that isn't an altermagnet lies 7.2 meV per Cr higher. That compares the best order of each sort on the structure and k-points of the search's rougher runs, and so leaves out what each gains by relaxing. An order that alternates from cell to cell is no altermagnet. For each of the 7 distinct ways to double the cell, the one that is most like this order was also run, with no atom moved from this order's own relaxed structure. The lowest of those, which alternates across the (010) planes, lies 7.9 meV per Cr higher. The energy that is given for the best other order counts the lowest of the doubled cells too.", "The splittings leave out spin–orbit coupling, and are between each band and the same band of the other spin at its k-point. The largest splitting found in the top 1 eV of the filled states is 0.093 eV, between −0.58 and −0.48 eV from the valence top, at a point near k = (0, 0.25, 0.17). Bands are paired in order of energy, which understates a splitting where they cross. Here k is in the reciprocal axes of the conventional cell."]}, "run_times": {"this_property": ["Our DFT code, r²SCAN+U single point, 8 runs (spin-polarised): from 18 s (20 atoms, 128 k-points) to 80 s (40 atoms, 4×4×4 k-mesh) on 16 vCPUs (AMD EPYC), summing to 6.5 min."]}}